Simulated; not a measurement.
{"formula": "C18H14CuN8", "space_group": "P-1", "property": "refractive index and optical absorption", "method": {"name": "r²SCAN+rVV10 by independent particles, moved to HSE06's gap, without excitons, local fields, phonons or spin–orbit coupling", "program": "dft", "known_error": "We have no test on magnets, and in our tests on 54 other crystals with direct gaps over 1.2 eV, it missed the refractive index measured below the gap by 3% on average."}, "notes": ["The onsets share the error of HSE06's gap. In our tests on 44 magnetic insulators of 3d metals, HSE06 missed the measured gap, mostly an edge of absorption, by 0.7 eV on average, and was usually too wide.", "Coordinates of k are in the reciprocal axes of the conventional cell.", "The remaining notes are on the crystal's structure and ground state.", "Without a U, the gap in r²SCAN+rVV10 of a compound with moments on an open d shell can be several times too narrow.", "r²SCAN+rVV10 can choose the wrong magnetic order, or give one to a crystal that really has none."], "caution": "Some of these results are doubtful; see the notes after them.", "structure": {"cell": {"a": 6.805, "b": 7.316, "c": 9.614, "alpha": 106.85, "beta": 105.08, "gamma": 95.49}, "sites": [["Cu", "1a", 0, 0, 0], ["C", "2i", 0.1962, 0.6362, 0.8927], ["C", "2i", 0.2005, 0.1882, 0.3321], ["C", "2i", 0.2349, 0.3255, 0.8718], ["C", "2i", 0.2729, 0.726, 0.3841], ["C", "2i", 0.2785, 0.6219, 0.2465], ["C", "2i", 0.3543, 0.2497, 0.4703], ["C", "2i", 0.4268, 0.074, 0.2021], ["C", "2i", 0.411, 0.8693, 0.6642], ["C", "2i", 0.4437, 0.7793, 0.5249], ["N", "2i", 0.1303, 0.7779, 0.9298], ["N", "2i", 0.206, 0.1734, 0.8873], ["N", "2i", 0.2343, 0.1007, 0.1992], ["N", "2i", 0.277, 0.4873, 0.8454], ["H", "2i", 0.0433, 0.2084, 0.3247], ["H", "2i", 0.1318, 0.7786, 0.3957], ["H", "2i", 0.1455, 0.5932, 0.1476], ["H", "2i", 0.3159, 0.3185, 0.5734], ["H", "2i", 0.2607, 0.9011, 0.6703], ["H", "2i", 0.45, 0.0019, 0.0941], ["H", "2i", 0.4128, 0.5624, 0.227]], "relaxed_in": "r²SCAN+rVV10", "starting_structure": "a measured one from the Crystallography Open Database"}, "values": {"refractive_index_at_long_wavelengths": 1.73, "electronic_permittivity": 2.98, "refractive_index_at_589_nm": 1.76, "refractive_index_at_589_nm_by_polarisation": {"at 48° from a": 1.62, "at 43° from a": 1.78, "at 43° from c": 1.87}, "birefringence_at_long_wavelengths": 0.225, "birefringence_at_589_nm": 0.249, "abbe_number": 32, "onset_of_direct_absorption_at_1_per_μm_eV": 4.41, "onset_above_band_gap_eV": 0.42, "onset_of_direct_absorption_at_10_per_μm_eV": 5.67, "direct_absorption_at_589_nm_per_μm": 0, "efficiency_of_an_ideal_solar_cell_0.5_μm_thick_by_direct_absorption_percent": 0.0}, "ground_state": {"method": "r²SCAN+rVV10", "program": "dft", "energy_above_hull_meV_per_atom": 297, "magnetic_order": "ferromagnetic", "kind_of_order_is_decided_in_this_method": false}, "notes_on_the_results": {"notes": ["Every transition is moved up by 2.10 eV, which makes the least direct gap 4.02 eV, as in HSE06. The band gap in HSE06 is 3.99 eV, and without phonons nothing is absorbed between the two.", "The transition across r²SCAN+rVV10's least direct gap, at the zone-boundary point k = (0, 0, 0.5), is forbidden or nearly so: its Kane energy 2|p|²/m is under 0.01 eV. The first transition at that point whose mean Kane energy is 1 eV or more lies 1.71 eV higher.", "Direct absorption that is under 1 per μm, but can still matter in a thick piece, begins at the least direct gap of 4.02 eV.", "Some polarisation reaches 1 per μm at 4.07 eV, but from 4.53 to 5.10 eV none does, and only at 5.68 eV do they all. The first polarisation lies along b and the last at 39° from b, 40° apart. In between, the strongest absorption falls back to 0.00 per μm, at 5.03 eV.", "Up to 11 eV, the mean ε₂, smoothed, has 5 peaks, of which the lowest in energy and the most prominent are 5.6 at 6.0 eV, 3.2 at 6.6 eV, 2.2 at 7.4 eV and 5.0 at 8.3 eV.", "The shift exceeds the gap that it corrects, so the strength of the absorption near the edge is uncertain. Where that absorption is strong, the index is uncertain too, even at long wavelengths. In a magnet one shift for all transitions is crude, and those within an ion's own shell, which colour many such crystals, are missing. Local fields would lower the index and the absorption most for light polarised perpendicular to its chains.", "A weaker band lies below the main absorption, and the onset at 1 per μm may be either's.", "The remaining notes are on the crystal's structure and ground state.", "Its volume ends 8% smaller and its cell's a ends 6% shorter than in the measured structure from which it began. The calculation leaves out thermal and zero-point expansion.", "The magnetic order is undecided, since the lowest states are too close to rank with confidence."]}, "run_times": {"this_property": ["HSE06 single point with band energies (41 atoms, 18 k-points, bands at 6 k-points, spin-polarised): 49 s on 16 vCPUs (AMD EPYC).", "r²SCAN+rVV10 single point with independent-particle optics, 2 runs (41 atoms, 96 k-points, spin-polarised): 82 s (1 k-point for the optics, 54 empty bands) and 49 min (103 empty bands) on 16 vCPUs.", "Together these used 14 vCPU-hours."]}}